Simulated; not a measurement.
{"formula": "MgHfNi2", "space_group": "Fm-3m", "property": "Bader charges", "method": {"name": "r²SCAN, with Bader's analysis of the density", "program": "our DFT code", "known_error": "In our tests on over 100 crystals, our DFT code's and VASP's mean charges of an element differed by 0.01 e in the median, and by about 0.3 e at most, in perchlorates, where our DFT code's match a calculation with all the electrons."}, "notes": ["A Bader charge is not an oxidation state: in a salt it's usually smaller, and in an alloy it also counts how the atoms share the space.", "Our own script averages the atoms' charges, and gives any maximum of the density on a bond between two like atoms of a non-metal or metalloid to those atoms.", "Electrons between the atoms, as in an electride, count as an atom's unless the density has a maximum there.", "The values leave out spin–orbit coupling."], "structure": {"cell": {"a": 6.165}, "sites": [["Mg", "4a", 0, 0, 0], ["Hf", "4b", 0.5, 0.5, 0.5], ["Ni", "8c", 0.25, 0.25, 0.25]], "relaxed_in": "r²SCAN", "starting_structure": "a calculated one from the Alexandria database"}, "values": {"mean_charges_e": {"Mg": 1.57, "Hf": 1.41, "Ni": -1.49}, "mean_basin_volumes_Å3": {"Mg": 5.2, "Hf": 14.4, "Ni": 19.4}}, "ground_state": {"method": "r²SCAN", "program": "our DFT code", "energy_above_hull_meV_per_atom": 51, "magnetic_order": "none"}, "run_times": {"this_property": ["Our DFT code, r²SCAN single point with Bader charges (4 atoms, 15×15×15 k-mesh): 12 s on 4 vCPUs (AMD EPYC)."]}}